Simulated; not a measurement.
{"formula": "HfZnAl", "space_group": "P6_3/mmc", "property": "plasma frequency and Fermi velocity", "method": {"name": "r²SCAN", "program": "The DFT code and BoltzTraP2 26.3.1", "known_error": "In our tests on 28 metals, its plasma frequencies missed the measured ones by 13% in the median and were mostly too high, most of all in the magnets Fe and FeSn, at 1.7 and 2.6 times the measured."}, "notes": ["BoltzTraP2 interpolated the bands from 1001 irreducible k-points. The sums over the Fermi surface are at 300 K, without spin–orbit coupling. The plasma frequency is Drude's, unscreened. All electrons are taken to have one mean free path λ, which isn't calculated. Correlations that make electrons heavier are left out."], "caution": "The crystal's structure or ground state is in some doubt; see the notes after the results.", "values": {"plasma_frequency_eV": 4.47, "rms_fermi_velocity_1e5_m_per_s": 6.65, "resistivity_times_mean_free_path_1e-16_ohm_m2": 17.1, "lowest_plasma_frequency_eV": 3.26, "highest_plasma_frequency_eV": 6.21, "resistivity_times_mean_free_path_along_best_axis_1e-16_ohm_m2": 9.95, "resistivity_times_mean_free_path_along_worst_axis_1e-16_ohm_m2": 26.8}, "structure": {"cell": {"a": 4.319, "c": 6.273}, "sites": [["Hf", "2a", 0, 0, 0], ["Zn", "2c", "1/3", "2/3", 0.25], ["Al", "2d", "1/3", "2/3", 0.75]], "relaxed_in": "r²SCAN", "starting_structure": "a calculated one from the Alexandria database"}, "ground_state": {"method": "r²SCAN", "program": "dft", "energy_above_hull_meV_per_atom": 23, "magnetic_order": "none"}, "notes_on_the_results": {"notes": ["The plasma frequency is 3.26 eV in the ab plane and 6.21 along c, with a root mean square of 4.47. On their own k-mesh, these sums have 0.29 states per eV and atom at the Fermi level.", "The resistivity times λ is 26.8 × 10⁻¹⁶ Ω m² in the ab plane and 9.95 along c, with a harmonic mean of 17.1.", "The remaining notes are on the crystal's structure and ground state.", "The crystal lies 23 meV per atom above another structure of this formula, one from the Materials Project in space group Imma."]}, "run_times": {"this_property": ["r²SCAN single point with band energies, 5 runs (6 atoms, 567 k-points): from 8 s (bands at 80 k-points) to 18 s (bands at 320 k-points) on 4 vCPUs (AMD EPYC), summing to 66 s.", "r²SCAN single point with band energies, 2 runs (6 atoms, 567 k-points): 7 s (bands at 384 k-points) and 10 s (bands at 1,001 k-points) on 16 vCPUs (AMD EPYC).", "BoltzTraP2, band interpolation and Boltzmann transport, 4 runs (6 atoms): from 7 s (6 bands, 162 irreducible k-points) to 19 s (6 bands, 1,001 irreducible k-points) on 4 vCPUs (AMD EPYC), summing to 47 s.", "Together these used 12 vCPU-minutes."]}}